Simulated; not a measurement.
{"formula": "Sc5S2", "space_group": "C2/c", "property": "relaxed structure and formation energy", "method": {"name": "r²SCAN", "program": "dft", "known_error": "On compounds other than oxides and halides in our tests, it missed measured formation enthalpies by 0.06 eV per atom and volumes by 1.6% on average. Its competing phases and elements may have used any of our builds. Put on one zero, their energies agreed within 0.13 meV per atom in nine of ten, but about one magnetic run in fifty ended in another state."}, "notes": ["A learned potential took the relaxation's first steps, and DFT finished it. No distortion of lower symmetry was looked for, except any that an order of spins or orbitals brings, so the crystal may be unstable against one.", "The hull is built from a list of measured and predicted phases of these elements, in the same method. Most of those were relaxed by a learned potential and then loosely by DFT, which in a few left the potential's cell as it was.", "In our tests the cohesive energies of 22 transition metals missed by 0.4 eV per atom on average, and a compound carries its elements' errors in proportion.", "The states at the Fermi level are averaged over about 0.1 eV.", "A label such as Sc1 counts that element's sites, in the structure's order.", "The formation energy is relative to hcp Sc (ferromagnetic in r²SCAN, unlike the real metal; the moments lower that metal by about 40 meV per Sc atom) and orthorhombic S₈.", "Our list of phases has no other structure of this formula, so none was compared."], "values": {"formation_energy_eV_per_atom": -1.119, "energy_above_hull_meV_per_atom": 95, "cohesive_energy_eV_per_atom": 4.84, "band_gap_eV": 0.0, "states_at_fermi_level_per_eV_per_atom": 0.83, "unenhanced_sommerfeld_coefficient_mJ_per_K2_per_mol_of_atoms": 1.96, "density_g_per_cm3": 3.38, "volume_Å3_per_atom": 20.27, "magnetic_order": "none", "dimensions_of_bonding": 3, "is_polar": false, "nearest_neighbours_Å": {"Sc–S": 2.57}, "neighbours": {"Sc1": "4 S (2 at 2.63 and 2 at 2.67 Å) and 10 Sc at 3.27 to 3.68 Å", "Sc2": "2 S at 2.57 and 2.64 Å (151° apart) and 11 Sc at 3.18 to 3.68 Å", "Sc3": "3 S (1 at 2.59, 1 at 2.67 and 1 at 2.75 Å) and 10 Sc at 3.11 to 3.49 Å", "S": "7 Sc at 2.57 to 2.75 Å"}, "lowest_mixture_of_other_formulas": [{"formula": "ScS", "space_group": "P6_3/mmc", "share_of_atoms": 0.571, "formation_energy_eV_per_atom": -2.123, "structure_is_by_analogy": true}, {"formula": "Sc", "share_of_atoms": 0.429}], "energy_above_that_mixture_meV_per_atom": 95}, "structure": {"cell": {"a": 14.944, "b": 6.071, "c": 6.316, "beta": 97.83}, "sites": [["Sc", "4e", 0, 0.0966, 0.25], ["Sc", "8f", 0.0987, 0.4421, 0.9179], ["Sc", "8f", 0.2202, 0.1228, 0.2882], ["S", "8f", 0.1153, 0.1761, 0.5955]], "relaxed_in": "r²SCAN", "before_relaxation": {"source": "a calculated one from the Alexandria database", "space_group": "C2/c", "cell": {"a": 14.943, "b": 6.066, "c": 6.318, "beta": 97.84}, "sites": [["Sc", "4e", 0, 0.0948, 0.25], ["Sc", "8f", 0.0983, 0.4391, 0.9187], ["Sc", "8f", 0.2205, 0.1237, 0.286], ["S", "8f", 0.1168, 0.177, 0.5935]]}}, "notes_on_the_results": {"notes": ["Through its 4 S, Sc1 shares edges with 4 Sc, and corners with 16 Sc (Sc–S–Sc 78 to 141°). Through its 2 S, Sc2 shares corners with 12 Sc (Sc–S–Sc 72 to 148°). Through its 3 S, Sc3 shares edges with 2 Sc, and corners with 14 Sc (Sc–S–Sc 72 to 148°).", "No lower state came from starting with parallel or opposed spins."]}, "run_times": {"relaxation_and_ground_state": ["The learned potential PET-MAD, first guess at the structure, which DFT may not use (14 atoms): 12 s on 4 vCPUs (AMD EPYC).", "r²SCAN single point, 16 runs: from 14 s (14 atoms, 144 k-points, light settings) to 4.3 min (28 atoms, 60 k-points, spin-polarised, light settings) on 4 vCPUs, summing to 24 min.", "r²SCAN single point, 4 runs (14 atoms, 120 k-points, spin-polarised, light settings): 8 to 34 s each on 16 vCPUs (AMD EPYC), summing to 61 s.", "r²SCAN relaxation (14 atoms, 144 k-points, 6 steps): 60 s on 4 vCPUs (Intel Xeon Platinum 8175M).", "r²SCAN single point with band energies (14 atoms, 192 k-points, bands at 233 k-points): 81 s on 4 vCPUs (AMD EPYC).", "Together these used 2.0 vCPU-hours."]}}